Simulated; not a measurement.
{"formula": "ZnGaAlSe4", "space_group": "I-4", "property": "dielectric response", "method": {"name": "r²SCAN perturbation theory, at 0 K", "program": "dft", "known_error": "In our tests against measurements, in r²SCAN, electronic permittivities of main-group and closed-shell compounds were typically 4% too high (65 crystals), and static ones under 20 were 4% off (85, mostly measured at room temperature)."}, "notes": ["The indices and the reflectance, at normal incidence, hold well below the gap and above the vibrations, and the polarisability is by Clausius and Mossotti's relation. A single permittivity is a mean over directions, and the single index and the reflectance follow from the mean electronic permittivity. The principal indices are listed lowest first, and the birefringence is their spread.", "Tensors have x along a and y in the plane of a and b, and a Born tensor is that of the atom at its site's listed position, with a row for each direction of the field.", "The listed frequencies are harmonic, at Γ and transverse, with each degenerate set given once. Stability away from Γ wasn't calculated.", "The static permittivity is for a cell that keeps its shape, so it leaves out any part from a piezoelectric strain.", "The remaining notes are on the crystal's structure and ground state.", "The gap in r²SCAN is typically 20 to 30% too narrow, by our tests."], "caution": "Some of these results are doubtful; see the notes after them.", "structure": {"cell": {"a": 5.456, "c": 11.304}, "sites": [["Zn", "2a", 0, 0, 0], ["Ga", "2c", 0, 0.5, 0.25], ["Al", "2d", 0, 0.5, 0.75], ["Se", "8g", 0.2343, 0.2373, 0.6211]], "relaxed_in": "r²SCAN", "starting_structure": "a calculated one from the Alexandria database"}, "values": {"static_permittivity": 9.14, "electronic_permittivity": 6.19, "ionic_permittivity": 2.95, "refractive_index": 2.49, "principal_refractive_indices": [2.482, 2.492, 2.492], "birefringence": 0.009, "reflectance_below_the_gap": 0.182, "electronic_polarisability_Å3_per_formula_unit": 25.5, "static_permittivity_tensor": [[9.15, 0, 0], [0, 9.15, 0], [0, 0, 9.12]], "electronic_permittivity_tensor": [[6.21, 0, 0], [0, 6.21, 0], [0, 0, 6.16]], "born_charges_e": [{"site": "Zn", "mean": 2.05, "tensor": [[1.8, -0.11, 0], [0.11, 1.8, 0], [0, 0, 2.54]]}, {"site": "Ga", "mean": 2.61, "tensor": [[2.78, 0.42, 0], [-0.42, 2.78, 0], [0, 0, 2.25]]}, {"site": "Al", "mean": 2.5, "tensor": [[2.76, -0.46, 0], [0.46, 2.76, 0], [0, 0, 1.98]]}, {"site": "Se", "mean": -1.79, "tensor": [[-1.82, 0.62, 0.41], [0.55, -1.85, 0.34], [0.22, 0.27, -1.69]]}], "infrared_active_frequencies_cm-1": [85, 108, 111, 117, 204, 208, 228, 250, 334, 379], "permittivity_that_each_adds": [0.11, 0.05, 0.43, 0.04, 0.26, 0.5, 0.71, 0.09, 0.6, 0.16], "other_optical_frequencies_cm-1": [141, 196, 203], "highest_polar_longitudinal_frequency_cm-1": 395}, "ground_state": {"method": "r²SCAN", "program": "dft", "energy_above_hull_meV_per_atom": 10, "magnetic_order": "none"}, "notes_on_the_results": {"notes": ["The k-mesh may be coarse for the vibrations. It wasn't refined further, since a small error in their forces would change the static permittivity by under 4%.", "Of the 2.95 that the ions add to the mean permittivity, 0.71 comes from the vibration at 228 cm⁻¹ (kinetic energy 55% Ga and 45% Se), 0.60 from that at 334 cm⁻¹ (83% Al and 15% Se) and 0.50 from that at 208 cm⁻¹ (51% Zn and 47% Se). The lowest vibration that adds 0.1 or more is at 85 cm⁻¹ (55% Se, 22% Zn and 19% Ga), and adds 0.11. The polar vibrations' mean frequency, weighted by what each adds and taken over inverse squares, is 175 cm⁻¹.", "The lowest optical vibration's kinetic energy is 55% Se, 22% Zn and 19% Ga, and the highest one's 80% Al and 15% Se.", "The remaining notes are on the crystal's structure and ground state.", "Another structure of this formula, one from OQMD in space group I-4 too but with its atoms arranged differently, lies 9 meV per atom below the crystal."]}, "run_times": {"this_property": ["r²SCAN DFPT Γ-point phonons, permittivity and Born charges with their ground state (7 atoms, 5×5×5 k-mesh, further k-points of its own for the field's response): 46 s on 16 vCPUs (Intel Xeon)."]}}